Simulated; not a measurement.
{"formula": "Tl3NpSb2Se6", "space_group": "C2/m", "property": "orbital make-up of the electronic states", "method": {"name": "r²SCAN+rVV10, with Löwdin's projections of the states", "program": "our DFT code", "known_error": "In our tests on 61 crystals, our DFT code and VASP agreed within 0.05 eV on a centre and 1 point on a share nine times in ten, but another choice of orbitals often changes a share by 10 to 60% of itself, and typically moves a centre by 0.1 eV, or by 0.3 for an early metal's d and 0.7 for a metal's p."}, "notes": ["Our DFT code projects the states on free atoms' orbitals, made orthogonal by Löwdin's method, and our own script averages over energy, so counts and shares are approximate.", "A shell's centre is the mean energy of the middle 80% of its filled states, over all its element's atoms, and its marks are the means around their 10% and 90% points. Its count includes its share of the bonds, so a formally empty shell has one too.", "Energies are from the valence-band top, and states are counted down to −12 eV, or −17 for Tl 6s, Tl 6p, Np 6d, Sb 5s, Sb 5p and Se 4p. A shell may have gaps between its marks, so its centre is a mean and needn't be a level. Weight in a distant band can pull a mark far out, and the centre too.", "In reality the 5f states of Np are much changed by spin–orbit coupling and by correlation, which are left out, so their figures are only a rough guide.", "The shares of the highest filled and the lowest empty state are means over any states that are degenerate with them. Those within 0.3 eV can differ, since a flatter band nearby can outweigh that state.", "The rest of the states lies in shells that aren't named, such as most elements' outer s, or in no orbital, as between the atoms. Most metals' empty p shells aren't projected on, so their neighbours' counts and shares take in part of that weight.", "The d shell of Np is wide enough to take in part of the neighbours' states, so its weight in the filled states can be too high.", "These states are calculated without spin–orbit coupling, which would split Sb 5p, Se 4p and Tl 6p, and could mix or swap the make-up of the band edges.", "The remaining notes are on the crystal's structure and ground state.", "A partly filled 5f shell has several states in r²SCAN, and a calculation can end in one that is up to 0.1 eV per atom above the lowest, with another gap and another ranking of the magnetic orders.", "The ground state's moments on neptunium are the spins alone, without the orbital moments that spin–orbit coupling brings. The real moments on neptunium, and their order, may be quite different, or they may vanish.", "r²SCAN puts the filled 5f levels of neptunium too high and the empty ones too low, so the real gap may be much wider than r²SCAN's.", "The ground state's band edges weren't searched for again with spin–orbit coupling, so its gap with that may be too wide. The ground state's two gaps alone don't show whether spin–orbit coupling has inverted the bands.", "With spin–orbit coupling a gap in r²SCAN+rVV10 is usually too narrow, unless the bands are inverted, so it needn't be nearer the real one than the gap without.", "r²SCAN+rVV10 can choose the wrong magnetic order, or give one to a crystal that really has none."], "values": {"filled_shells": {"Tl 6s": {"electrons_per_atom": 1.9, "centre_eV": -5.11, "lower_mark_eV": -6.4, "upper_mark_eV": -1.4}, "Tl 6p": {"electrons_per_atom": 1.0, "centre_eV": null, "lower_mark_eV": null, "upper_mark_eV": -1.5}, "Np 6d": {"electrons_per_atom": 1.9, "centre_eV": null, "lower_mark_eV": null, "upper_mark_eV": -1.1}, "Np 5f": {"electrons_per_atom": 4.2, "centre_eV": -0.47, "lower_mark_eV": -1.8, "upper_mark_eV": -0.1}, "Sb 5s": {"electrons_per_atom": 1.9, "centre_eV": -8.57, "lower_mark_eV": -12.5, "upper_mark_eV": -1.2}, "Sb 5p": {"electrons_per_atom": 2.4, "centre_eV": null, "lower_mark_eV": null, "upper_mark_eV": -2.7}, "Se 4p": {"electrons_per_atom": 4.5, "centre_eV": -2.88, "lower_mark_eV": -5.6, "upper_mark_eV": -1.3}}, "shares_within_0.3_eV_of_the_valence_band_top_percent": {"Np 5f": 75, "Se 4p": 16, "Tl 6p": 3, "Sb 5p": 2, "Tl 6s": 2, "the rest": 1}, "shares_within_0.3_eV_of_the_conduction_band_bottom_percent": {"Tl 6p": 46, "Sb 5p": 23, "Se 4p": 10, "Np 5f": 5, "Tl 6s": 1, "the rest": 14}, "shares_of_the_highest_filled_state_percent": {"Np 5f": 63, "Se 4p": 26, "Tl 6s": 4, "Sb 5p": 2, "Tl 6p": 2, "the rest": 2}, "shares_of_the_lowest_empty_state_percent": {"Tl 6p": 49, "Sb 5p": 24, "Np 5f": 5, "Se 4p": 5, "the rest": 16}}, "structure": {"cell": {"a": 7.266, "b": 12.569, "c": 7.974, "beta": 107.67}, "sites": [["Tl", "2a", 0, 0, 0], ["Tl", "4g", 0, 0.3362, 0], ["Np", "2d", 0, 0.5, 0.5], ["Sb", "4h", 0, 0.1663, 0.5], ["Se", "4i", 0.2312, 0, 0.7092], ["Se", "8j", 0.2404, 0.3311, 0.7131]], "relaxed_in": "r²SCAN+rVV10", "starting_structure": "a calculated one from the Alexandria database"}, "ground_state": {"method": "r²SCAN+rVV10", "program": "our DFT code", "energy_above_hull_meV_per_atom": 8, "magnetic_order": "antiferromagnetic"}, "notes_on_the_results": {"notes": ["Part of Tl 6p lies far down, among the s bands, which pull its lower mark down to −13.4 eV, and can pull its centre too, which comes out at −4.85 eV, so neither is given as a value.", "Part of Np 6d lies far down, among the s bands, which pull its lower mark down to −13.3 eV, and can pull its centre too, which comes out at −4.44 eV, so neither is given as a value.", "Part of Sb 5p lies far down, among the s bands, which pull its lower mark down to −10.8 eV, and can pull its centre too, which comes out at −4.52 eV, so neither is given as a value."]}, "run_times": {"this_property": ["Our DFT code, r²SCAN+rVV10 single point with density of states (24 atoms, 60 k-points, 280-point k-mesh for the density of states, spin-polarised): 13 min on 16 vCPUs (Intel Xeon)."]}}